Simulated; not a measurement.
{"property": "hyperfine couplings of a paramagnetic defect, as ESR and ENDOR would see them", "host": "diamond", "formula": "C", "defect": "Be on a site of C next to Mg on a site of C", "symbol": "Be_C–Mg_C", "charge": -1, "spin_S": "1/2", "method": "Every coupling is calculated by DFT, and not measured, in the plane-wave PAW program VASP 6.6.1 (a patched build), with the tensors as in Szász, Hornos, Marsman and Gali (Phys. Rev. B 88, 075202). Each is under its method's name: the screened hybrid HSE06; DD-PBE0, an unscreened hybrid with a share of 1/ε∞ = 0.173 of exact exchange (with ε∞ from r²SCAN in our DFT code); the meta-GGA r²SCAN; or the GGA PBEsol. With less exact exchange a trapped carrier tends to spread further. The cell has 216 sites, on r²SCAN's lattice from our DFT code, with the Γ point alone, a cutoff of 405 eV and the PAW files Be_sv, C and Mg_pv. The starting structure and the spin came from an earlier search over sites, shapes and spins, in r²SCAN and HSE06 in our DFT code. HSE06 relaxed it at that spin, aiming at forces under 0.05 eV/Å. Each method was then made self-consistent at that one structure and spin, from HSE06's orbitals. The contact term includes VASP's perturbative term for the core's polarisation at C, which VASP finds with a GGA's potential in every method. It leaves out the frozen core's polarisation at Mg. The calculation is scalar-relativistic, with no spin–orbit coupling, and so has no g shift and no orbital term. It has no vibrations either. Nuclear spins, moments and abundances are from EasySpin's table, after Stone (IAEA INDC(NDS)-0658 and 0650).", "lab_check": "For nuclei other than transition-metal guests' own, the method passed its check against 73 measured couplings of 45 centres: HSE06's median error in a coupling's size was 7%, with 65 within 30%. DD-PBE0's was 7%, r²SCAN's 10% and PBEsol's 19%. HSE06's median error in 16 measured quadrupole couplings' sizes was 8%, and 58 of 71 centres had the point group of their source's model. Signs weren't checked, and many of the measured values were read from abstracts or from others' tables. Another 8 measured centres have no finished calculation.", "known_error": "In tests in HSE06 on a few centres, the largest coupling of the atom with the most spin changed by up to 7% in a cell twice as large (5 centres, in SiC, AlN, Si₃N₄ and HfO₂), by up to 3% with a higher cutoff and finer grids (9 centres), and by under 1% when relaxed further (10). In the first two of those tests, weaker couplings changed by up to 11% and 6%. All of those were at the Γ point. For five more centres in smaller cells of InGaZnO₄, In₂O₃ and ZnO, three of them at a mean-value point, the higher cutoff and finer grids changed none by over 4%. In narrower gaps the spin reaches further, and the errors are larger: for Se⁺ in Si, in PBEsol, 512 sites on a mesh changed the nearest Si's coupling by about 20%, and a weaker one by over a factor of two. Each PAW file was tested on a few small radicals or free ions, against all-electron X2C in PySCF in the same functional, with the coupling's operator by our own code. Each isotope below has VASP's error in a for the worst test with s-like spin, and for the worst with pure p or d spin, whose a comes from polarisation alone, where there was such a test. Those errors are percentages of the all-electron HSE06 value, and a positive one lies on the side away from zero. With p or d spin, much of r²SCAN's and PBEsol's difference from HSE06 in a is this error in the core's treatment, so b and the atoms' spins compare the functionals more fairly. The field gradients weren't tested in that way. Quadrupole couplings of B, Zn, Ga, Ge and In may be somewhat off. Searching 61 defects again, with three times the random moves, found a lower state at 7 of their 183 stable charges (4%).", "definitions": "Couplings are for H = S·A·I, with the state's whole spin S, and include the sign of the isotope's magnetic moment. The isotropic part a is the contact term. The axial part b is half of the dipolar principal value of largest size, so an axial tensor has a + 2b along its axis and a − b across it. At g = 2, 28.0 MHz splits a line by 1 mT. Vzz is the electric field gradient's principal value of largest size, and η is |Vxx − Vyy|/|Vzz|. In the methods other than HSE06, b and Vzz are from the principal values whose axes lie nearest to HSE06's. An atom's spin is the net spin, in electrons, of all the space that is nearer to it than to any other atom, so a vacancy's is shared among its neighbours. The parts by angular momentum are those within its PAW sphere, which misses much of a diffuse orbital and can take in some of a neighbour's. Places are in Å from the defect's middle. They and the axes are in the Cartesian frame of the primitive cell below. A small v is a vacancy.", "notes": ["The quadrupole coupling of Be may be somewhat too large, through its PAW file.", "In r²SCAN the a of Be is a little rough. "], "structure_in_HSE06": {"in_words": "One Be lies 0.88 Å from a 4-fold site of C, with 6 C at 1.62 to 1.92 Å and 1 Mg at 1.91 Å. One Mg lies 0.51 Å from a 4-fold site of C, with 1 Be at 1.91 Å and 8 C at 1.94 to 2.57 Å. Those two atoms are 1.91 Å apart.", "atoms_as_element_x_y_z_spin": ["Be -0.57 -0.54 -0.54 0.00", "Mg 0.57 0.54 0.54 0.05", "C -1.00 0.95 -0.99 0.00", "C -1.00 -0.99 0.96 0.00", "C 0.93 -0.99 -0.99 0.01", "C -1.86 -0.01 -1.85 0.00", "C -1.86 -1.85 -0.01 0.00", "C -0.02 -1.85 -1.85 0.00", "C 1.81 1.86 -0.15 0.10", "C 1.81 -0.15 1.87 0.10", "C -0.17 1.86 1.86 0.48"]}, "spin_on_all_atoms_by_element": {"HSE06": {"Be": 0.0, "C": 0.95, "Mg": 0.05}, "DD-PBE0": {"Be": 0.0, "C": 0.95, "Mg": 0.05}, "r²SCAN": {"Be": 0.0, "C": 0.95, "Mg": 0.05}, "PBEsol": {"Be": 0.0, "C": 0.94, "Mg": 0.05}}, "isotopes": {"²⁵Mg": {"I": "5/2", "γ/2π_MHz/T": -2.608, "Q_barn": 0.199, "natural_abundance_percent": 10.0, "tests_on_radicals": {"with s-like spin": {"all_electron_a_in_HSE06_MHz": -177, "VASP's_error_percent": {"HSE06": 0, "r²SCAN": -6, "PBEsol": 0}}, "VASP's_error_in_b_in_HSE06_percent": 1}}, "⁹Be": {"I": "3/2", "γ/2π_MHz/T": -5.983, "Q_barn": 0.0529, "natural_abundance_percent": 100.0, "tests_on_radicals": {"with s-like spin": {"all_electron_a_in_HSE06_MHz": -180, "VASP's_error_percent": {"HSE06": 0, "r²SCAN": -8, "PBEsol": 1}}, "VASP's_error_in_b_in_HSE06_percent": -4}}, "¹³C": {"I": "1/2", "γ/2π_MHz/T": 10.708, "natural_abundance_percent": 1.07, "tests_on_radicals": {"with s-like spin": {"all_electron_a_in_HSE06_MHz": 288, "VASP's_error_percent": {"HSE06": 1, "r²SCAN": 9, "PBEsol": 5}}, "with pure p spin": {"all_electron_a_in_HSE06_MHz": 83.2, "VASP's_error_percent": {"HSE06": 5, "r²SCAN": 40, "PBEsol": 19}}, "VASP's_error_in_b_in_HSE06_percent": 3}}}, "about_the_shells": "No symmetry was imposed on the runs. The approximate point group has those of the crystal's operations that keep the nearby atoms within 0.07 Å (0.2 Å in a flexible network, if its bonds match), and the main spins and their couplings within 15%, in HSE06 or on a mesh if one was run. Spins and tensors are averaged over it, since the supercell and its k-point often have less symmetry than the defect. Where they split like nuclei by more than that, the group found is too low. A shell is the nuclei of one element that lie about as far from the defect's middle and whose principal values match within about 5% of the largest, by symmetry or by chance. Its values are their mean, and its place, neighbours and axis are those of one of them. Only the defect's own atoms, those with the most spin and the most strongly coupled are given, and none that lies nearly as close to the defect's image in the next cell. The values are for one frozen structure, whose spin can be gathered on fewer atoms than ESR finds. A real centre that hops or tunnels between like distortions shows their average, and one on another of the host's sites may differ.", "approximate_point_group": "Cs", "shells": [{"nucleus": "²⁵Mg", "count": 1, "role": "the defect's own", "place_Å": "0.57 0.54 0.54", "from_the_nearest_atom_with_the_most_spin_Å": 2.01, "neighbours": "1 Be at 1.91 Å and 8 C at 1.94 to 2.57 Å", "spin_on_each_atom": {"HSE06": 0.049, "DD-PBE0": 0.049, "r²SCAN": 0.047, "PBEsol": 0.052}, "spin_in_its_sphere_in_HSE06": {"s": -0.004, "p": 0.018, "d": 0.018}, "isotropic_a_MHz": {"HSE06": 11.6, "DD-PBE0": 9.85, "r²SCAN": 8.06, "PBEsol": 3.67}, "axial_b_MHz": {"HSE06": -3.74, "DD-PBE0": -3.62, "r²SCAN": -3.4, "PBEsol": -3.11}, "principal_values_in_HSE06_MHz": [15.7, 14.9, 4.09], "axis_of_b_in_HSE06": "0.82 -0.41 -0.41", "quadrupole_coupling_eQVzz/h_MHz": {"HSE06": 17.9, "DD-PBE0": 17.2, "r²SCAN": 16.8, "PBEsol": 14.5}, "η_in_HSE06": 0.17}, {"nucleus": "⁹Be", "count": 1, "role": "the defect's own", "place_Å": "-0.57 -0.54 -0.54", "from_the_nearest_atom_with_the_most_spin_Å": 3.43, "neighbours": "6 C at 1.62 to 1.92 Å and 1 Mg at 1.91 Å", "spin_on_each_atom": {"HSE06": 0.002, "DD-PBE0": 0.002, "r²SCAN": 0.002, "PBEsol": 0.004}, "spin_in_its_sphere_in_HSE06": {"p": 0.002}, "isotropic_a_MHz": {"HSE06": 0.64, "DD-PBE0": 0.61, "r²SCAN": 0.66, "PBEsol": 0.5}, "axial_b_MHz": {"HSE06": -0.17, "DD-PBE0": -0.16, "r²SCAN": -0.15, "PBEsol": -0.12}, "principal_values_in_HSE06_MHz": [0.98, 0.65, 0.29], "quadrupole_coupling_eQVzz/h_MHz": {"HSE06": 2.18, "DD-PBE0": 2.16, "r²SCAN": 2.11, "PBEsol": 2.1}, "η_in_HSE06": 0.03}, {"nucleus": "¹³C", "count": 1, "role": "the one with the most spin in HSE06", "place_Å": "-0.17 1.86 1.86", "neighbours": "3 C at 1.49 to 1.50 Å and 1 Mg at 2.01 Å", "spin_on_each_atom": {"HSE06": 0.479, "DD-PBE0": 0.453, "r²SCAN": 0.444, "PBEsol": 0.373}, "spin_in_its_sphere_in_HSE06": {"s": 0.027, "p": 0.305}, "isotropic_a_MHz": {"HSE06": 126, "DD-PBE0": 114, "r²SCAN": 135, "PBEsol": 83.5}, "core's_part_of_a_in_HSE06_MHz": -64.9, "axial_b_MHz": {"HSE06": 56.0, "DD-PBE0": 53.3, "r²SCAN": 53.8, "PBEsol": 43.5}, "principal_values_in_HSE06_MHz": [238, 70.5, 69.8], "axis_of_b_in_HSE06": "0.60 -0.57 -0.57"}, {"nucleus": "¹³C", "count": 2, "place_Å": "1.81 1.86 -0.15", "from_the_nearest_atom_with_the_most_spin_Å": 2.83, "neighbours": "3 C at 1.49 to 1.51 Å and 1 Mg at 1.94 Å", "spin_on_each_atom": {"HSE06": 0.1, "DD-PBE0": 0.104, "r²SCAN": 0.104, "PBEsol": 0.114}, "spin_in_its_sphere_in_HSE06": {"s": 0.006, "p": 0.063}, "isotropic_a_MHz": {"HSE06": 31.3, "DD-PBE0": 29.5, "r²SCAN": 31.3, "PBEsol": 25.4}, "core's_part_of_a_in_HSE06_MHz": -13.2, "axial_b_MHz": {"HSE06": 12.0, "DD-PBE0": 12.4, "r²SCAN": 12.8, "PBEsol": 13.1}, "principal_values_in_HSE06_MHz": [55.4, 19.5, 19.1], "axis_of_b_in_HSE06": "0.65 0.46 -0.60"}, {"nucleus": "¹³C", "count": 2, "place_Å": "-1.85 1.74 3.54", "from_the_nearest_atom_with_the_most_spin_Å": 2.38, "neighbours": "4 C at 1.53 to 1.55 Å", "spin_on_each_atom": {"HSE06": 0.035, "DD-PBE0": 0.034, "r²SCAN": 0.035, "PBEsol": 0.03}, "spin_in_its_sphere_in_HSE06": {"s": 0.004, "p": 0.023}, "isotropic_a_MHz": {"HSE06": 27.3, "DD-PBE0": 25.8, "r²SCAN": 28.6, "PBEsol": 21.8}, "core's_part_of_a_in_HSE06_MHz": -4.47, "axial_b_MHz": {"HSE06": 4.7, "DD-PBE0": 4.56, "r²SCAN": 4.77, "PBEsol": 4.0}, "principal_values_in_HSE06_MHz": [36.7, 22.7, 22.4], "axis_of_b_in_HSE06": "0.62 -0.49 -0.61"}, {"nucleus": "¹³C", "count": 1, "place_Å": "-0.06 3.54 3.54", "from_the_nearest_atom_with_the_most_spin_Å": 2.37, "neighbours": "4 C at 1.53 to 1.55 Å", "spin_on_each_atom": {"HSE06": 0.032, "DD-PBE0": 0.031, "r²SCAN": 0.032, "PBEsol": 0.028}, "spin_in_its_sphere_in_HSE06": {"s": 0.004, "p": 0.021}, "isotropic_a_MHz": {"HSE06": 25.8, "DD-PBE0": 24.5, "r²SCAN": 27.4, "PBEsol": 20.8}, "core's_part_of_a_in_HSE06_MHz": -4.17, "axial_b_MHz": {"HSE06": 4.29, "DD-PBE0": 4.16, "r²SCAN": 4.35, "PBEsol": 3.65}, "principal_values_in_HSE06_MHz": [34.4, 21.7, 21.3], "axis_of_b_in_HSE06": "-0.52 0.60 0.60"}, {"nucleus": "¹³C", "count": 1, "place_Å": "0.83 2.64 2.64", "from_the_nearest_atom_with_the_most_spin_Å": 1.49, "neighbours": "4 C at 1.49 to 1.55 Å", "spin_on_each_atom": {"HSE06": -0.004, "DD-PBE0": -0.003, "r²SCAN": -0.005, "PBEsol": 0.002}, "spin_in_its_sphere_in_HSE06": {"s": -0.003, "p": -0.009}, "isotropic_a_MHz": {"HSE06": -17.6, "DD-PBE0": -15.7, "r²SCAN": -16.3, "PBEsol": -11.2}, "core's_part_of_a_in_HSE06_MHz": 1.62, "axial_b_MHz": {"HSE06": 0.98, "DD-PBE0": 1.0, "r²SCAN": 1.02, "PBEsol": 1.02}, "principal_values_in_HSE06_MHz": [-19.3, -17.9, -15.6], "axis_of_b_in_HSE06": "-0.08 0.70 0.70"}, {"nucleus": "¹³C", "count": 2, "place_Å": "-0.96 2.65 0.86", "from_the_nearest_atom_with_the_most_spin_Å": 1.5, "neighbours": "4 C at 1.50 to 1.55 Å", "spin_on_each_atom": {"HSE06": 0.005, "DD-PBE0": 0.006, "r²SCAN": 0.004, "PBEsol": 0.01}, "spin_in_its_sphere_in_HSE06": {"s": -0.002, "p": -0.004}, "isotropic_a_MHz": {"HSE06": -13.0, "DD-PBE0": -11.5, "r²SCAN": -11.6, "PBEsol": -8.02}, "core's_part_of_a_in_HSE06_MHz": 0.43, "axial_b_MHz": {"HSE06": 2.12, "DD-PBE0": 2.11, "r²SCAN": 2.23, "PBEsol": 1.97}, "principal_values_in_HSE06_MHz": [-15.6, -14.6, -8.73], "axis_of_b_in_HSE06": "0.71 -0.68 0.19"}], "agreement_between_methods": {"about": "Each is against HSE06. The overlap is 1 − Σ|s − s′|/Σ(|s| + |s′|) over all atoms, and is 1 where their spins are the same. The counts and the mean are over the shells above that have a principal value of 5 MHz or more in HSE06, and the mean is of the changes' sizes, in the principal value whose axis lies nearest to that of HSE06's largest.", "DD-PBE0": {"overlap_of_the_atoms'_spins": 0.97, "shells_with_the_same_sign_of_a": "7 of 7", "same_strongest_shell": true, "mean_change_in_the_largest_principal_value_percent": 7}, "r²SCAN": {"overlap_of_the_atoms'_spins": 0.96, "shells_with_the_same_sign_of_a": "7 of 7", "same_strongest_shell": true, "mean_change_in_the_largest_principal_value_percent": 8}, "PBEsol": {"overlap_of_the_atoms'_spins": 0.88, "shells_with_the_same_sign_of_a": "7 of 7", "same_strongest_shell": true, "mean_change_in_the_largest_principal_value_percent": 27}}, "host_crystal": {"space_group": "Fd-3m", "primitive_cell_Å": ["0.0000 1.7799 -1.7799", "-1.7799 -1.7799 0.0000", "0.0000 1.7799 1.7799"], "supercell_matrix": [[-3, 0, 3], [-3, 0, -3], [-3, -6, -3]], "nearest_image_Å": 10.7}, "run_times": ["a rough start in PBEsol or PBEsol+U, an HSE06 relaxation, and the couplings in HSE06 and then in the three other methods, in VASP (216 atoms): 5,658 s on 16 vCPUs (AMD EPYC)."]}